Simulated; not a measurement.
{"formula": "BaAg2SnS4", "space_group": "I222", "property": "an insulator's quasiparticle gap, with spin–orbit coupling", "method": {"name": "G₀W₀ with spin–orbit coupling, starting from the crystal as relaxed in r²SCAN", "program": "dft", "run_in": "G₀W₀ with spin–orbit coupling", "as_run": ["G₀W₀ from r²SCAN, by the DFT code, on the structure that r²SCAN relaxed in the DFT code, with the screening's full dependence on frequency and without phonons. Each band edge is then moved as spin–orbit coupling moves it in r²SCAN."], "by_quantity": ["band gap, least direct gap: G₀W₀ from r²SCAN, plus r²SCAN's shift by spin–orbit coupling"], "in_general": "One step of many-body perturbation theory corrects the band edges, usually r²SCAN's. With elements beyond Ni, each then moves as spin–orbit coupling moves it in r²SCAN. Excitons and phonons are left out. On 23 heavy-atom crystals it missed measured gaps by 0.2 eV on average and 0.9 at worst, mostly too wide. Beyond those, CsF's was 0.8 too narrow. Those tests extrapolated the basis, where this calculation takes the DFT code's correction for it, and their errors needn't hold where compact d or f levels form a band edge. The DFT code calculates the quasiparticle levels, and r²SCAN's with and without the coupling. Our own scripts extrapolate the first in k-points, apply the DFT code's correction for the incomplete basis, interpolate them onto the crystal's denser bands, and add the coupling's effect.", "caveats": ["No parameter was fitted to measurement, but r²SCAN is G₀W₀'s usual start here because it came nearest to measured gaps in tests, which may have included this crystal."]}, "notes": ["G₀W₀ from r²SCAN, by the DFT code, on the structure that r²SCAN relaxed in the DFT code, with the screening's full dependence on frequency and without phonons. Each band edge is then moved as spin–orbit coupling moves it in r²SCAN."], "caution": "Some of these results are doubtful; see the notes after them.", "structure": {"cell": {"a": 6.862, "b": 7.232, "c": 8.188}, "sites": [["Ag", "4i", 0, 0, 0.3134], ["Ba", "2b", 0.5, 0, 0], ["Sn", "2d", 0, 0.5, 0], ["S", "8k", 0.2031, 0.3088, 0.1701]], "relaxed_in": "r²SCAN", "starting_structure": "a measured one from the Crystallography Open Database"}, "values": {"band_gap_by_G₀W₀_plus_r²SCAN's_shift_by_spin–orbit_coupling_in_eV": 1.73, "least_direct_gap_by_G₀W₀_plus_r²SCAN's_shift_by_spin–orbit_coupling_in_eV": 2.43, "excess_of_the_least_direct_gap_over_the_band_gap_by_G₀W₀_plus_r²SCAN's_shift_by_spin–orbit_coupling_in_eV": 0.7}, "notes_on_the_results": {"notes": ["Band gap in G₀W₀, with spin–orbit coupling: 1.73 eV, indirect, from the zone-boundary point k = (0, 0, 1) to Γ. The least direct gap is 2.43 eV, at the zone-boundary point k = (0, 0, 1). Here k is in the reciprocal axes of the conventional cell. Without the coupling the band gap is 1.74 eV. The steps and the error that follow are of that gap.", "In r²SCAN, G₀W₀'s two edge states lie 0.82 eV apart. With bare exact exchange in place of r²SCAN's exchange and correlation they would lie 7.1 eV apart, so screening takes back 5.4 eV. The quasiparticles' weights Z are 0.77 at the top and 0.80 at the bottom.", "Convergence: 64 k-points, with the screening and the empty bands cut off at 100 eV, give an unconverged 1.40 eV between the final edge states. Extrapolating the mesh, from 32 and 64 points, changes that by −0.01 eV. The DFT code's own correction for the incomplete basis, taken from two further runs on that finer mesh, one without it and one with it and with the program's own choice of bands and screening cutoff, changes those states' separation by +0.34 eV. The numerical error is about ±0.25 eV, mostly from the basis. That error's share from the basis isn't measured for this crystal, but is taken as 40% of the correction, and at least 0.25 eV.", "The compact d levels of Ag converge very slowly with the basis in GW, so where they form a band edge, the gap rests on the DFT code's correction for that basis, and may be off by a few tenths of an eV."], "on_the_method": {"caveats": ["The compact d levels of Ag converge very slowly with the basis in GW, so where they form a band edge, the gap rests on the DFT code's correction for that basis, and may be off by a few tenths of an eV.", "The numerical error is about ±0.25 eV, mostly from the basis. That error's share from the basis isn't measured for this crystal, but is taken as 40% of the correction, and at least 0.25 eV."], "uncertainty_of_the_calculation": {"band gap": "0.25 eV"}}}, "run_times": {"this_calculation": ["G₀W₀@r²SCAN quasiparticle energies with their ground state (8 atoms, 32 k-points, 504 bands, 100 eV screening cutoff): 29 s on 4 vCPUs (AMD EPYC).", "G₀W₀@r²SCAN quasiparticle energies with their ground state (8 atoms, 4×4×4 k-mesh, 504 bands, 100 eV screening cutoff): 17 s on 16 vCPUs (AMD EPYC).", "G₀W₀@r²SCAN quasiparticle energies without the basis correction, with their ground state (8 atoms, 4×4×4 k-mesh, 504 bands, 100 eV screening cutoff): 28 s on 16 vCPUs (AMD EPYC).", "G₀W₀@r²SCAN quasiparticle energies with the basis correction, with their ground state (8 atoms, 4×4×4 k-mesh, 298 bands, 100 eV screening cutoff): 28 s on 16 vCPUs (AMD EPYC).", "r²SCAN single point with band energies (8 atoms, 5×5×5 k-mesh, bands at 11 k-points): 8 s on 4 vCPUs (AMD EPYC).", "r²SCAN+SOC single point with band energies (8 atoms, 72 k-points, with a search for the band edges over many further k-points): 13 s on 16 vCPUs (AMD EPYC).", "Together these used 25 vCPU-minutes."]}}